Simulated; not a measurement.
{"formula": "HoSe2", "space_group": "P4/nmm", "property": "plasma frequency and Fermi velocity", "method": {"name": "r²SCAN", "program": "Our DFT code and BoltzTraP2 26.3.1", "known_error": "In our tests on 28 metals, its plasma frequencies missed the measured ones by 13% in the median and were mostly too high, most of all in the magnets Fe and FeSn, at 1.7 and 2.6 times the measured."}, "notes": ["BoltzTraP2 interpolated the bands from 2400 irreducible k-points. The sums over the Fermi surface are at 300 K, without spin–orbit coupling. The plasma frequency is Drude's, unscreened. All electrons are taken to have one mean free path λ, which isn't calculated. Correlations that make electrons heavier are left out.", "The remaining notes are on the crystal's structure and ground state.", "A real form can lie above another if it is made at high pressure or temperature. DFT can also misrank two forms, as r²SCAN puts rutile above anatase, and hcp Co above bcc.", "Ho is calculated as trivalent, with its 4f electrons held in the core, so their moment and levels are left out. Its PAW file is pslibrary's, regenerated with an added f projector that was set by agreement with VASP."], "structure": {"origin_choice": 2, "cell": {"a": 4.048, "c": 8.239}, "sites": [["Ho", "2c", 0.25, 0.25, 0.2731], ["Se", "2a", 0.75, 0.25, 0], ["Se", "2c", 0.25, 0.25, 0.6303]], "relaxed_in": "r²SCAN", "starting_structure": "a calculated one from the Materials Project"}, "values": {"plasma_frequency_eV": 5.51, "rms_fermi_velocity_1e5_m_per_s": 14.1, "resistivity_times_mean_free_path_1e-16_ohm_m2": 23.0, "lowest_plasma_frequency_eV": 0.26, "highest_plasma_frequency_eV": 6.75, "resistivity_times_mean_free_path_along_best_axis_1e-16_ohm_m2": 15.3, "resistivity_times_mean_free_path_along_worst_axis_1e-16_ohm_m2": null}, "ground_state": {"method": "r²SCAN", "program": "our DFT code", "energy_above_hull_meV_per_atom": 49, "magnetic_order_without_4f_moments": "none"}, "notes_on_the_results": {"notes": ["The plasma frequency is 6.75 eV in the ab plane and 0.26 along c, with a root mean square of 5.51. On their own k-mesh, these sums have 0.13 states per eV and atom at the Fermi level.", "The resistivity times λ is 15.3 × 10⁻¹⁶ Ω m² in the ab plane and 9900 along c, with a harmonic mean of 23.0. A product of over 999 isn't given as a value, since it is only rough, and the k-mesh's noise can make it far too low.", "The remaining notes are on the crystal's structure and ground state.", "Another structure of this formula, one built by analogy with a form of PmSe₂, in space group P2_1/c, lies 17 meV per atom below the crystal."]}, "run_times": {"this_property": ["Our DFT code, r²SCAN single point with band energies, 2 runs (6 atoms, 384 k-points): 17 s (bands at 65 k-points) and 20 s (bands at 160 k-points) on 4 vCPUs (AMD EPYC).", "Our DFT code, r²SCAN single point with band energies, 7 runs (6 atoms, 384 k-points): from 9 s (bands at 320 k-points) to 32 s (bands at 2,400 k-points) on 16 vCPUs (AMD EPYC), summing to 99 s.", "BoltzTraP2, band interpolation and Boltzmann transport, 5 runs (6 atoms, 2 bands): from 4 s (65 irreducible k-points) to 28 s (2,400 irreducible k-points) on 4 vCPUs (AMD EPYC), summing to 49 s.", "Together these used 32 vCPU-minutes."]}}